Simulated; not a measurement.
{"formula": "Y3Ir2Si4", "space_group": "C2/m", "property": "relaxed structure and formation energy", "method": {"name": "r²SCAN", "program": "dft", "known_error": "On alloys and other crystals with few anions or none in our tests, it missed measured formation enthalpies by 0.05 eV per atom and volumes by 1.5% on average. Its competing phases and elements may have used any of our builds. Put on one zero, their energies agreed within 0.13 meV per atom in nine of ten, but about one magnetic run in fifty ended in another state."}, "notes": ["A learned potential took the relaxation's first steps, and DFT finished it. No distortion of lower symmetry was looked for, except any that an order of spins or orbitals brings, so the crystal may be unstable against one.", "The values with spin–orbit coupling rest on a further run, with no atom moved. All the others leave it out.", "The hull is built from a list of measured and predicted phases of these elements, in the same method. Most of those were relaxed by a learned potential and then loosely by DFT, which in a few left the potential's cell as it was.", "In our tests the cohesive energies of 22 transition metals missed by 0.4 eV per atom on average, and a compound carries its elements' errors in proportion.", "The states at the Fermi level are averaged over about 0.1 eV.", "A label such as Y1 counts that element's sites, in the structure's order.", "The formation energy is relative to hcp Y (ferromagnetic in r²SCAN, unlike the real metal; the moments lower that metal by about 40 meV per Y atom), fcc Ir and diamond Si.", "Our list of phases has no other structure of this formula, so none was compared."], "values": {"formation_energy_eV_per_atom": -1.014, "energy_above_hull_meV_per_atom": 39, "cohesive_energy_eV_per_atom": 6.04, "band_gap_eV": 0.0, "states_at_fermi_level_per_eV_per_atom": 0.4, "unenhanced_sommerfeld_coefficient_mJ_per_K2_per_mol_of_atoms": 0.94, "density_g_per_cm3": 7.53, "volume_Å3_per_atom": 18.7, "magnetic_order": "none", "formation_energy_with_spin_orbit_eV_per_atom": -1.008, "band_gap_with_spin_orbit_eV": 0.0, "states_at_fermi_level_with_spin_orbit_per_eV_per_atom": 0.4, "dimensions_of_bonding": 3, "is_polar": false, "nearest_neighbours_Å": {"Ir–Si": 2.37, "Y–Si": 2.86}, "neighbours": {"Y1": "8 Si (4 at 3.06, 2 at 3.07 and 2 at 3.24 Å), 4 Ir at 3.61 Å and 4 Y at 3.67 Å", "Y2": "8 Si at 2.86 to 3.43 Å, 4 Ir (1 at 3.03, 2 at 3.08 and 1 at 3.16 Å) and 3 Y (1 at 3.35 and 2 at 3.67 Å)", "Ir": "4 Si (2 at 2.37, 1 at 2.40 and 1 at 2.45 Å), 2 Ir at 3.01 Å and 4 Y (1 at 3.03, 2 at 3.08 and 1 at 3.16 Å)", "Si1": "3 Ir (2 at 2.37 and 1 at 2.45 Å), 1 Si at 2.94 Å and 5 Y (2 at 3.00, 1 at 3.07 and 2 at 3.08 Å) [1 more Y at 3.43 Å]", "Si2": "1 Ir at 2.40 Å, 2 Si at 2.58 Å and 6 Y at 2.86 to 3.24 Å"}, "lowest_mixture_of_other_formulas": [{"formula": "YIr2Si2", "space_group": "I4/mmm", "share_of_atoms": 0.556, "formation_energy_eV_per_atom": -1.175, "structure_is_from": "the Materials Project"}, {"formula": "YSi", "space_group": "Cmcm", "share_of_atoms": 0.444, "formation_energy_eV_per_atom": -0.9, "structure_is_from": "the Materials Project"}], "energy_above_that_mixture_meV_per_atom": 39}, "structure": {"cell": {"a": 10.735, "b": 4.141, "c": 7.978, "beta": 108.34}, "sites": [["Y", "2a", 0, 0, 0], ["Y", "4i", 0.3843, 0, 0.3016], ["Ir", "4i", 0.3103, 0, 0.6387], ["Si", "4i", 0.0977, 0, 0.4055], ["Si", "4i", 0.2798, 0, 0.9244]], "relaxed_in": "r²SCAN", "before_relaxation": {"source": "a calculated one from the Alexandria database", "space_group": "C2/m", "cell": {"a": 10.735, "b": 4.156, "c": 8.014, "beta": 108.34}, "sites": [["Y", "2a", 0, 0, 0], ["Y", "4i", 0.383, 0, 0.3004], ["Ir", "4i", 0.311, 0, 0.6384], ["Si", "4i", 0.0949, 0, 0.4061], ["Si", "4i", 0.281, 0, 0.9248]]}}, "notes_on_the_results": {"notes": ["The relaxed crystal is itself among the listed phases, one from Alexandria.", "No lower state came from starting with parallel or opposed spins."]}, "run_times": {"relaxation_and_ground_state": ["The learned potential PET-MAD, first guess at the structure, which DFT may not use (9 atoms): 10 s on 4 vCPUs (Intel Xeon).", "r²SCAN single point, 4 runs (9 atoms): from 11 s (240 k-points, light settings) to 14 s (60 k-points, spin-polarised) on 4 vCPUs (AMD EPYC), summing to 49 s.", "r²SCAN single point, 9 runs: from 8 s (9 atoms, 240 k-points, spin-polarised, light settings) to 19 s (18 atoms, 120 k-points, spin-polarised, light settings) on 16 vCPUs (AMD EPYC), summing to 1.7 min.", "r²SCAN relaxation (9 atoms, 240 k-points, 6 steps): 12 s on 16 vCPUs (AMD EPYC).", "r²SCAN single point with band energies (9 atoms, 288 k-points, bands at 369 k-points): 11 s on 16 vCPUs (AMD EPYC).", "r²SCAN single point with density of states (9 atoms, 144 k-points, 1,152-point k-mesh for the density of states): 9 s on 16 vCPUs (AMD EPYC).", "r²SCAN+SOC single point with density of states (9 atoms, 144 k-points, 1,152-point k-mesh for the density of states): 31 s on 16 vCPUs (AMD EPYC).", "Together these used 48 vCPU-minutes."]}}